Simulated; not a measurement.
{"formula": "Sc6Ag5In", "space_group": "Cmmm", "property": "Bader charges", "method": {"name": "r²SCAN, with Bader's analysis of the density", "program": "our DFT code", "known_error": "In our tests on over 100 crystals, our DFT code's and VASP's mean charges of an element differed by 0.01 e in the median, and by about 0.3 e at most, in perchlorates, where our DFT code's match a calculation with all the electrons."}, "notes": ["Sites are numbered by element in the order of the structure's list, and are given only where an element's atoms differ by 0.05 e or more.", "A Bader charge is not an oxidation state: in a salt it's usually smaller, and in an alloy it also counts how the atoms share the space.", "Our own script averages the atoms' charges, and gives any maximum of the density on a bond between two like atoms of a non-metal or metalloid to those atoms.", "Electrons between the atoms, as in an electride, count as an atom's unless the density has a maximum there."], "values": {"mean_charges_e": {"Sc": 1.53, "Ag": -1.55, "In": -1.43}, "charges_of_unlike_sites_e": {"Ag1": -1.48, "Ag2": -1.62, "Ag3": -1.5}, "mean_basin_volumes_Å3": {"Sc": 12.3, "Ag": 28.0, "In": 30.5}}, "structure": {"cell": {"a": 4.841, "b": 14.541, "c": 6.945}, "sites": [["Sc", "4k", 0, 0, 0.2405], ["Sc", "8n", 0, 0.33, 0.246], ["Ag", "2b", 0.5, 0, 0], ["Ag", "4i", 0, 0.1659, 0], ["Ag", "4j", 0, 0.1627, 0.5], ["In", "2c", 0.5, 0, 0.5]], "relaxed_in": "r²SCAN", "starting_structure": "a calculated one from the Alexandria database"}, "ground_state": {"method": "r²SCAN", "program": "our DFT code", "energy_above_hull_meV_per_atom": 8, "magnetic_order": "none"}, "run_times": {"this_property": ["Our DFT code, r²SCAN single point with Bader charges (12 atoms, 360 k-points): 15 s on 16 vCPUs (AMD EPYC)."]}}